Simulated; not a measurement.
{"formula": "K2Te", "space_group": "Fm-3m", "property": "relaxed structure and ground state", "method": {"name": "PBEsol", "program": "dft", "in_general": "The crystal is relaxed with density functional theory in a plane-wave PAW code, using PBEsol, a GGA functional, with spin. DFT starts from a learned potential's guess (PET-MAD or PET-OMat) where that lies near the starting structure, and from the starting structure too where the guess goes far. A few collinear magnetic orders are tried wherever a moment survives, and the relaxation keeps the starting symmetry unless such an order lowers it. All this is at 0 K, for perfectly ordered crystals, without zero-point energy, spin–orbit coupling, a Hubbard U or long-range dispersion forces.", "caveats": ["Spin–orbit coupling, which is left out, may narrow this gap. In our tests on 257 tellurides, pooled over methods from PBE and r²SCAN to hybrids and G₀W₀, it took 0.2 eV off the gap in the median, and up to 0.6."]}, "values": {"volume_Å3_per_atom": 44.16, "density_g_per_cm3": 2.58, "formation_energy_eV_per_atom": -1.003, "band_gap_eV": 2.16, "least_direct_gap_eV": 2.23, "magnetic_order": "none"}, "structure": {"cell": {"a": 8.092}, "sites": [["K", "8c", 0.25, 0.25, 0.25], ["Te", "4a", 0, 0, 0]], "relaxed_in": "PBEsol", "starting_structure": "a measured one from the Crystallography Open Database", "before_relaxation": {"space_group": "Fm-3m", "cell": {"a": 8.152}, "sites": [["K", "8c", 0.25, 0.25, 0.25], ["Te", "4a", 0, 0, 0]]}}, "measured": ["Measured at an unlisted temperature: a = 8.152 Å (Zintl et al., Zeitschrift für Elektrochemie und angewandte physikalische Chemie 40, 588, 1934; COD 1011377). Cells that old were often given in kX units, and so may be 0.2% too short. The relaxed volume is 2.2% smaller."], "notes_on_the_results": {"notes": ["Relaxed K₂Te: space group Fm-3m, 3 atoms in the primitive cell, 44.16 Å³ per atom, 2.58 g/cm³", "Neighbours: K has 4 Te at 3.50 Å [KTe₄ tetrahedron]. Te has 8 K at 3.50 Å [TeK₈ cube].", "Formation energy: −1.003 eV per atom, from bcc K (space group Im-3m) and trigonal Te (space group P3_121).", "Magnetism: no moments survive from a start with parallel spins.", "Band gap (PBEsol): 2.16 eV, indirect, from L to Γ. The least direct gap is 2.23 eV, at Γ. Spin–orbit coupling, which is left out, may narrow this gap. In our tests on 257 tellurides, pooled over methods from PBE and r²SCAN to hybrids and G₀W₀, it took 0.2 eV off the gap in the median, and up to 0.6."]}, "run_times": {"this_calculation": ["PBEsol single point (3 atoms, 4×4×4 k-mesh, spin-polarised): 3 s on 4 vCPUs (AMD EPYC).", "PBEsol relaxation, 2 runs (3 atoms): 3 s (4×4×4 k-mesh, 5 steps) and 3 s (7×7×7 k-mesh, 2 steps) on 4 vCPUs (AMD EPYC).", "PBEsol single point with band energies, 2 runs (3 atoms, 4×4×4 k-mesh): 3 s (bands at 33 k-points) and 3 s (bands at 13 k-points) on 4 vCPUs (AMD EPYC).", "Together these used 60 vCPU-seconds."]}}